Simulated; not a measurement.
{"step": "MoOCl3* → MoCl3* + O*", "covered_by": "Cl*, 9 in the cell, or 8.0 a nm²", "face": "Mo(110)", "about": "Part of a network of reactions for the thermal atomic layer deposition of Mo on itself. The slab was cut from the crystal at rev-vdW-DF2's lattice (a = 3.149 Å), and is 6.7 Å thick, with its lowest 50% of atoms held. In rev-vdW-DF2's tests of this slab with Cl, CO and an adatom, a finer k-mesh than the energies' moved an energy of adsorption by up to 0.03 eV (1.5%), a wider cell (where the site was the same) by 0.02 eV (0.8%), and more held layers by 0.02 eV (0.9%), where the percentages are of those energies' mean size. ", "method": "Plane-wave PAW DFT in our DFT code. rev-vdW-DF2 made the structures and vibrations, from starts that learned potentials proposed, and r²SCAN+rVV10, optB88-vdW and RPBE are single points on those structures. optB88-vdW is close kin to rev-vdW-DF2, so their agreement shows little. RPBE has no dispersion, so it binds large fragments too weakly, to the slab and to each other. A star marks what is adsorbed. Energies are electronic, with no zero-point energy unless they say so. PET-MAD ran with D3 dispersion. The slab is Mo64, with its lowest 32 atoms held, in a cell of 1.12 nm² by 25 Å, with a dipole correction. Its k-mesh is 2×2 shifted for structures and 3×3 for energies, which are extrapolated from a Gaussian smearing of 0.2 eV. Each energy had a search for lower electronic states. rev-vdW-DF2's also tested for a magnet, and the other methods have spin only where it found one. In a bond or a structure the slab's atoms are marked (s) and the layer's (l), and z is from the slab's highest atom under the layer alone. Atoms count as bonded within 1.22 times the sum of their covalent radii plus 0.1 Å, and hollows of different stacking aren't told apart. Wavenumbers are with the slab held still, so by the reduced mass the stretch of a bond to one of its atoms is too low, by up to about half where that atom is much the lighter. The layer is held still too, so the stretch of a heavy atom's bond to one of its light atoms can be several times too low. The layer's copies are spectators, and whatever the equation names is added to them. Every structure has that same count, which stay whole on the slab but are arranged anew, and its energy is taken against the layer alone, as its own search arranged it, which needn't be the lowest way. What is added can squeeze the spectators into the rest of a small cell, which can cost more than on a wide face at this coverage. Only a metal atom that is added, bare or in a complex, may bond to spectators, and not if one of its ligands is their like. Any other bond to one counts as another species, and so as another step. Whether such a layer would form, or last at a process's temperature, isn't tested here. Each reactant and product is at its lowest found, in a cell of its own with the whole layer. But MoOCl3* was sought by landing the free molecule, so a lower form may lie behind a barrier. A path may pass through such a form, and the values still count from the given one.", "the_layer_alone_in_rev-vdW-DF2": {"copies_by_their_bonds": {"Cl to 3 Mo": 8, "Cl to 4 Mo": 1}}, "search": "The learned potential PET-MAD began 18 scans and 40 guesses with the bonds half made, tried tops in 64 further arrangements of the spectators, and refined the lowest. DFT tried 3 of its lowest paths, and a lower one may exist. Moves between sites, of the spectators too, are taken to be faster than the step.", "known_errors": ["Against 15 barriers of small molecules on Ru, Rh, Ir and NiAl, derived from measurements (three are those of functionals that match molecular beams, one of them RPBE), the mean absolute error was 0.41 eV (46% of the mean size) in rev-vdW-DF2, 0.50 (55%) in r²SCAN+rVV10, 0.35 (39%) in optB88-vdW and 0.16 (18%) in RPBE. On average rev-vdW-DF2 put the 7 from the gas 0.56 eV (77%) too low, the 5 splittings on the surface 0.29 eV (31%) too low and the 3 recombinations 0.28 eV (22%) too high. In rev-vdW-DF2, 29 differences between them of over 0.2 eV (0.87 on average) were 58% off, and 86% had the right sign. So rev-vdW-DF2 missed our pass mark (0.2 eV and 25%, with differences under 50% off and 85% right in sign). RPBE met it. Trends between faces are barely tested. No measured case had a halogen, a precursor or a large ligand, or was on Mo or a silicide.", "In all 26 whole reactions that were checked against tabulated enthalpies (of metal halides, carbonyls and RuO₄), all four methods put the way from the gaseous precursor to the film too far uphill, by a mean 1.6 to 1.9 eV a molecule (47% to 57% of the mean size). Their spread doesn't show this error, and how it's shared among the steps is unknown.", "That check is of clean faces. Among spectators only two values were checked, water's binding among O on Ru and CO's barrier to burning among O on Rh (with 0.44 of a layer, against the measured 0.5), and the mean absolute error was 0.18 eV (20% of the mean size) in rev-vdW-DF2, 0.33 (37%) in r²SCAN+rVV10, 0.18 (21%) in optB88-vdW and 0.27 (30%) in RPBE. These are too few for a pass.", "A lower arrangement may exist. A fragment that is no step's reactant has seldom had such a start.", "Of 161 random states and tops on covered faces, a search twice as long from another seed found one lower by over 0.1 eV for 29 (18%), by 1.12 eV at most, and only a higher one for 25. It found one for 1 of the 2 that had none.", "In 14 random cases with no spin in the narrower cells, VASP's r²SCAN+rVV10 gave the saddles' heights over their two ends within 0.008 eV of this program's on average (1.0% of their mean size), and 0.04 eV at worst."], "outcome": "The top is a saddle that was converged on DFT's forces, with a negative curvature along its mode. DFT relaxations from its two sides gave the structures before and after it. Those could stop at 0.05 eV/Å, so either may be a shelf and no true minimum.", "top_above_the_reactants_eV": {"covered": {"rev-vdW-DF2": 0.85, "r²SCAN+rVV10": 0.94, "optB88-vdW": 0.87, "RPBE": 0.73, "range": "0.21 eV, 25% of their mean size (0.09 eV without RPBE)"}, "clean": {"rev-vdW-DF2": 0.57, "r²SCAN+rVV10": 0.62, "optB88-vdW": 0.53, "RPBE": 0.46}}, "top_above_the_free_molecule_eV": {"covered": {"rev-vdW-DF2": -0.15, "r²SCAN+rVV10": -0.09, "optB88-vdW": -0.07, "RPBE": 2.57, "range": "2.72 eV, 378% of their mean size (0.08 eV without RPBE)", "signs": "differ, but only by RPBE's"}, "clean": {"rev-vdW-DF2": -4.8, "r²SCAN+rVV10": -5.2, "optB88-vdW": -4.75, "RPBE": -2.72}}, "rise_of_the_top_from_the_clean_face_eV": {"rev-vdW-DF2": 4.64, "r²SCAN+rVV10": 5.1, "optB88-vdW": 4.68, "RPBE": 5.29, "range": "0.65 eV, 13% of their mean size (0.46 eV without RPBE)", "signs": "agree"}, "entrance": "PET-MAD pressed the molecule through the layer onto the slab and lifted it off in several ways, and DFT relaxed only the highest point of the lowest one or two, with the height of its centre held and springs that keep its bonds from stretching far, which can raise it. A point whose layer then moved by over 0.8 Å is passed over, so the easiest way in may be lower. It lay 3.7 Å from the slab, and at 0.30 eV against the free molecule in rev-vdW-DF2. It was still 1.6 Å above the layer there, so that energy probably comes from bending the molecule or rearranging the layer, which weren't told apart. It may be a real cost of getting ready to bind, or may be the search's.", "rates": {"about": "By transition-state theory, at kT/h over the highest in free energy of the top and the two sides, with no tunnelling, diffusion or count of equivalent paths. Where two fragments meet, a constant is per site, and is to be multiplied by both coverages. The adsorbate's atoms vibrate harmonically on a rigid slab, with imaginary modes and those under 50 cm⁻¹ raised to that, which understates the entropy of what is loosely bound. They leave out the layer's own vibrations and the entropy of its arrangements. The products apart have no energy here, so no rise to them is counted.", "°C": [200, 300, 400], "forward": {"rev-vdW-DF2_zero_point_change_to_the_top_eV": -0.02, "rev-vdW-DF2_prefactor_over_the_top_at_300_°C_per_s": "7.2e+12", "log10_rate_constant_per_s": {"rev-vdW-DF2": [3.9, 5.5, 6.6], "r²SCAN+rVV10": [3.0, 4.7, 5.9], "optB88-vdW": [3.8, 5.4, 6.5], "RPBE": [5.3, 6.6, 7.6], "range": [2.3, 1.9, 1.7], "range_without_RPBE": [0.9, 0.8, 0.7]}}, "from_the_gas": {"about": "Of an ideal gas that is trapped at every collision, and then either leaves or takes this step, on 15 sites a nm². It assumes a free way to where the path begins, which may be a ready hole in the layer, so the real chance may be orders of magnitude lower.", "collisions_per_site_and_s_at_10_Pa": [5500.0, 5000.0, 4600.0], "log10_chance_per_collision_if_the_way_in_is_free": {"rev-vdW-DF2": [-6.4, -6.5, -6.6], "r²SCAN+rVV10": [-7.1, -7.1, -7.0], "optB88-vdW": [-7.3, -7.3, -7.2], "RPBE": [-35.4, -30.5, -26.9], "range": [29.0, 24.0, 20.3], "range_without_RPBE": [0.9, 0.8, 0.6]}}}, "in_rev-vdW-DF2": {"apart": {"MoOCl3*": "Mo to 3 Mo; Cl to 1 Mo (×2); O to 3 Mo"}, "along_the_path": {"before": {"eV_against_the_top_on_the_structures_mesh": -0.49, "parting_Mo1–O5_Å": 2.16, "bonded": "Mo to 3 Mo; Cl to 2 Mo; O to 3 Mo"}, "top": {"eV_against_the_top_on_the_structures_mesh": 0.0, "parting_Mo1–O5_Å": 2.92, "bonded": "Mo to 4 Mo; Cl to 3 Mo; Cl to 1 Mo; O to 3 Mo"}, "after": {"eV_against_the_top_on_the_structures_mesh": -0.04, "parting_Mo1–O5_Å": 3.23, "bonded": "Mo to 3 Mo; Cl to 2 Mo; Cl to 1 Mo; O to 3 Mo"}}, "at_the_top": {"bonds_to_the_slab_Å": {"Mo1–Mo(s)": [2.46, 2.67, 3.18, 3.46], "Cl3–Mo(s)": [2.54, 2.79, 2.94], "Cl4–Mo(s)": [2.81], "O5–Mo(s)": [1.99, 2.0, 2.06]}, "own_bonds_Å": {"Mo1–Cl2": 2.29, "Mo1–Cl3": 2.4, "Mo1–Cl4": 2.28}, "bader_charge_e": -1.47, "bader_charges_e": {"Mo1": 1.0, "Cl2": -0.48, "Cl3": -0.5, "Cl4": -0.47, "O5": -1.03}, "work_function_eV": {"the_layer_alone": 4.59, "with_it": 5.46}, "wavenumbers_cm-1": "36i 52 81 99 115 138 150 169 222 273 351 370 382 494 557", "to_the_nearest_spectators_Å": ["O5–Cl(l) 2.71", "O5–Cl(l) 2.77", "Cl4–Cl(l) 2.98"], "structure_Å": "Mo1 0.00 0.00 1.83; Cl2 1.29 -0.84 3.53; Cl3 1.14 2.11 1.88; Cl4 -2.15 -0.27 2.54; O5 -1.66 2.20 0.84; Mo(s) -2.24 -1.09 -0.15; Mo(s) 0.50 -1.15 -0.29; Mo(s) -0.31 1.44 -0.41; Mo(s) 2.34 1.45 -0.26; Mo(s) 1.45 3.99 -0.36; Mo(s) -3.07 1.36 -0.29; Mo(s) -1.26 4.00 -0.09; Cl(l) -1.01 4.42 2.26; Cl(l) -4.32 2.20 1.60; Cl(l) -2.61 -3.05 1.58"}}, "notes": ["In RPBE the reactant lies above the free molecule at this structure, so barriers and rates from that state mean little there."], "doubts": ["Some of these results are doubtful; see the notes after them."], "notes_on_the_results": {"doubts": ["In rev-vdW-DF2 1 of 5 starts of MoOCl3* on the clean face didn't stay as they were. The lowest of those became MoOCl2* + Cl*, 0.23 eV below the given state, which may be short-lived.", "On PET-MAD 60 of 64 starts of MoOCl3* on the clean face broke up, so it may split as it lands. Its state is only the lowest that stayed whole."]}, "run_times": ["a search for a fragment's layers with the learned potential PET-MAD (80 atoms): 1,005 s on 16 vCPUs (AMD EPYC).", "anneals by molecular dynamics, and relaxations with a learned potential, and not DFT (73 atoms): 76 s on one shared H100.", "relaxations with a learned potential, and not DFT (73 atoms): 2 s on one shared H100.", "rev-vdW-DF2 relaxation of a slab in our DFT code, 5 runs (73 atoms): 45 to 381 s each on 16 vCPUs (AMD EPYC, Intel Xeon).", "rev-vdW-DF2 single point on a slab in our DFT code, with a search for lower electronic states, 4 runs (73 to 78 atoms): 20 to 455 s each on 16 vCPUs (AMD EPYC).", "a search for a fragment's poses with the learned potential PET-MAD (69 atoms): 358 s on 16 vCPUs (AMD EPYC).", "a search for a step's saddles with the learned potential PET-MAD, 2 runs (69 to 78 atoms): 811 to 812 s each on 16 vCPUs (AMD EPYC).", "a search for a fragment's poses among spectators with the learned potential PET-MAD (78 atoms): 595 s on 16 vCPUs (AMD EPYC).", "rev-vdW-DF2 search for a saddle and its ends in our DFT code, with the learned potential PET-MAD choosing the steps (78 atoms): 577 s on 16 vCPUs (AMD EPYC).", "r²SCAN+rVV10 single point on a slab in our DFT code, with a search for lower electronic states, 2 runs (73 to 78 atoms): 122 to 283 s each on 16 vCPUs (AMD EPYC).", "optB88-vdW single point on a slab in our DFT code, with a search for lower electronic states, 2 runs (73 to 78 atoms): 48 to 70 s each on 16 vCPUs (AMD EPYC).", "RPBE single point on a slab in our DFT code, with a search for lower electronic states, 2 runs (73 to 78 atoms): 36 to 155 s each on 16 vCPUs (AMD EPYC, Intel Xeon).", "rev-vdW-DF2 force constants of an adsorbate by finite differences in our DFT code (78 atoms): 404 s on 16 vCPUs (AMD EPYC)."]}